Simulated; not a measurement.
{"formula": "CeIrGe3", "space_group": "I4mm", "property": "Bader charges", "method": {"name": "r²SCAN, with Bader's analysis of the density", "program": "our DFT code", "known_error": "In our tests on over 100 crystals, our DFT code's and VASP's mean charges of an element differed by 0.01 e in the median, and by about 0.3 e at most, in perchlorates, where our DFT code's match a calculation with all the electrons."}, "notes": ["Sites are numbered by element in the order of the structure's list, and are given only where an element's atoms differ by 0.05 e or more.", "A Bader charge is not an oxidation state: in a salt it's usually smaller, and in an alloy it also counts how the atoms share the space.", "Our own script averages the atoms' charges, and gives any maximum of the density on a bond between two like atoms of a non-metal or metalloid to those atoms.", "Electrons between the atoms, as in an electride, count as an atom's unless the density has a maximum there.", "The values leave out spin–orbit coupling.", "The remaining notes are on the crystal's structure and ground state.", "r²SCAN leaves the 4f electron of trivalent Ce at the Fermi level, which can make an insulator a metal. A partly filled 4f shell has several states in r²SCAN, and a calculation can end in one that is up to 0.1 eV per atom above the lowest.", "r²SCAN can give a metal moments that are too large, or that the real one lacks, and can choose the wrong order."], "structure": {"cell": {"a": 4.419, "c": 10.062}, "sites": [["Ce", "2a", 0, 0, 0], ["Ir", "2a", 0, 0, 0.3387], ["Ge", "2a", 0, 0, 0.5767], ["Ge", "4b", 0, 0.5, 0.2346]], "relaxed_in": "r²SCAN", "starting_structure": "a calculated one from the Materials Project"}, "values": {"mean_charges_e": {"Ce": 1.58, "Ir": -1.27, "Ge": -0.1}, "charges_of_unlike_sites_e": {"Ge1": -0.37, "Ge2": 0.03}, "mean_basin_volumes_Å3": {"Ce": 20.9, "Ir": 23.2, "Ge": 18.1}}, "ground_state": {"method": "r²SCAN", "program": "our DFT code", "energy_above_hull_meV_per_atom": 0, "magnetic_order": "antiferromagnetic"}, "run_times": {"this_property": ["Our DFT code, r²SCAN single point with Bader charges (10 atoms, 512 k-points, spin-polarised): 2.8 min on 16 vCPUs (AMD EPYC)."]}}